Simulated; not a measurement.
{"formula": "Ga2SbSe4", "space_group": "P4/nnc", "property": "point defect", "of": {"defect": "Cl on Se's site"}, "method": {"name": "r²SCAN+rVV10 supercell at one k-point, searched from several starting structures in PBEsol, corrected for its size, and set against HSE06's band edges", "program": "VASP 6.6.1, with our DFT code for the band edges and the permittivity, and pydefect 0.10.1 for the correction"}, "notes": ["Charges from +1 to −1 were calculated, in a supercell of 56 atoms whose images lie 10.8 Å apart. There, at one mean-value k-point, away from Γ, VASP relaxed eleven defect structures with PBEsol, and then, with r²SCAN+rVV10, the best at each charge that the defect held. A relaxation stops, often at its first step in the second functional, once it is predicted to gain under 4 meV more in the first or 8 meV in the second, and that gain is counted. One that runs out of steps may have up to 50 meV left. The size correction (after Kumagai and Oba) uses a static permittivity of 11 to 27 by axis.", "The remaining notes are on the crystal's structure and ground state.", "The gap in r²SCAN+rVV10 is typically 20 to 30% too narrow, by our tests."], "caution": "Some of these results are doubtful; see the notes after them.", "structure": {"origin_choice": 2, "cell": {"a": 7.666, "c": 12.523}, "sites": [["Ga", "4c", 0.25, 0.75, 0.75], ["Ga", "4d", 0.25, 0.75, 0], ["Sb", "4e", 0.25, 0.25, 0.128], ["Se", "16k", 0.0746, 0.585, 0.126]], "relaxed_in": "r²SCAN+rVV10", "starting_structure": "a guess, made by putting other elements into another crystal's structure, and relaxing or resizing it with learned potentials"}, "values": {"host_band_gap_eV": 2.48, "stable_charges": [1, -1], "transition_levels": [{"charges": "+1/-1", "above_valence_band_eV": 1.78, "below_conduction_band_eV": 0.7}], "formation_energy_with_fermi_level_at_valence_band_top_eV": {"+1": -0.35, "-1": 3.2}, "formation_energy_with_fermi_level_in_mid_gap_eV": 0.89, "growth_for_these_energies": {"favours_the_defect": "most", "chemical_potentials_from_elements_at_0_K_eV": {"Cl": -1.59, "Se": -0.48}, "in_equilibrium_with": ["elemental Sb", "solid GaSeCl from the Materials Project"]}}, "ground_state": {"method": "r²SCAN+rVV10", "program": "our DFT code", "energy_above_hull_meV_per_atom": 0, "magnetic_order": "none"}, "notes_on_the_results": {"notes": ["Aligned by the mean electrostatic potential, HSE06's valence-band top lies 0.20 eV below r²SCAN+rVV10's, and its conduction-band bottom 0.26 eV above r²SCAN+rVV10's, whose gap is 2.02 eV with the supercell's settings. These values leave out spin–orbit coupling, which narrows the ground state's gap by 0.07 eV. Unless it is said below, a deep level stays put while those edges move, so its depth changes by that edge's shift.", "The level (+1/−1) takes more than one electron at once (negative U), and there the charge 0 lies 0.11 eV higher with its electron self-trapped (and its self-interaction taken out).", "At a charge of +1, it has 2 Ga at 2.40 Å, where Se had 2 Ga at 2.42 Å and 1 Sb at 2.90 Å (of which 1 Sb is now 3.23 Å away), and lies 0.3 Å off the site. At a charge of −1, it has 1 Ga at 2.27 Å, where Se had 2 Ga at 2.42 Å and 1 Sb at 2.90 Å (of which 1 Ga is now 2.85 Å away and 1 Sb is now 3.43 Å away), and lies 0.9 Å off the site, and one Ga atom has moved 0.9 Å off its site.", "The following capture's numbers are only for information, and aren't settled, since one of its two states is never stable. At a charge of 0 the defect can capture a hole from the valence-band top, which frees 1.89 eV. The atoms then move, by 5.3 amu^½ Å in mass-weighted distance, and give 0.78 eV to phonons, so the emission peaks at 1.10 eV. Of that relaxation, 0.14 eV is the correction for the cell's size, mostly for the ions' polarisation beyond it. The motion and its forces are only those within the cell. By the forces that set off that motion, the phonons' mean energy is 16 meV, and so the Huang–Rhys factor is 49. That makes the band 0.27 eV wide at half its height in the cold, and 0.48 eV at 300 K. The two states' parabolas cross 0.39 eV up, which is the classical barrier to capture without light. Any error in HSE06's gap passes into these energies. This capture is at the level (+1/0), 1.89 eV above the valence-band top and 0.59 eV below the conduction-band bottom. That isn't among the levels above, since the state at a charge of 0 misses being stable by 0.11 eV where it comes nearest. In that state the electron traps itself. 48% of its orbital is on one Sb, with 25% on one Se nearby. The Sb's 3 bonds to Se, of 2.66 to 2.90 Å, change by between −0.02 and +0.52 Å, and its bond to Sb, of 3.06 Å, shortens by 0.11 Å. The Sb moves 0.25 Å relative to those neighbours.", "With the Fermi level at the valence-band top, the formation energy is 1.53 eV at a charge of 0. By these runs that charge is never stable.", "Cl₂ is taken as no richer than at 1000 K and 1 bar, and all else is at 0 K. With the Fermi level less than 0.35 eV above the valence-band top its energy is below zero, so it would form until it had pushed the Fermi level back.", "Only the nearest neighbours are listed, so longer bonds may be left out. HSE06 often makes so wide a gap too narrow, by a few tenths of an eV or, in the widest, by over 2 eV, so levels may lie further from one edge or both than is given, and one just inside the true gap may be missed. The edges' error also passes into the formation energies of charged states, and of those with a shallow or localised carrier."], "on_the_method": {"known_error": "Twenty donors' levels were 0.15 eV from measured ones on average, but the seven deeper than 0.1 eV were 0.4 off and the worst 1.4; formation energies were 0.5 eV off for Schottky and Frenkel pairs, nearly all in halides, and a like calculation of neutral oxygen vacancies was 0.8 eV off."}}, "run_times": {"this_property": ["Our DFT code, r²SCAN single point (28 atoms, 18 k-points): 26 s on 4 vCPUs (Intel Xeon).", "Our DFT code, r²SCAN single point (28 atoms, 75 k-points): 8 s on 16 vCPUs (AMD EPYC).", "Our DFT code, r²SCAN single point with band energies (28 atoms, 18 k-points, bands at 24 k-points): 14 s on 16 vCPUs (AMD EPYC).", "Our DFT code, r²SCAN single point with band energies, 2 runs (28 atoms): 25 s (18 k-points, bands at 3 k-points) and 49 s (32 k-points, bands at 4 k-points) on 4 vCPUs (Intel Xeon).", "Our DFT code, HSE06 single point with band energies (28 atoms, 18 k-points, bands at 2 k-points): 3.5 min on 32 vCPUs (Intel Xeon).", "Our DFT code, r²SCAN DFPT Γ-point phonons, permittivity and Born charges with their ground state (28 atoms, 36 k-points, further k-points of its own for the field's response): 1.7 min on 16 vCPUs (AMD EPYC).", "pydefect, finite-size charge corrections, 26 runs: 2 to 6 s each on 4 vCPUs, summing to 87 s.", "Its runs, timed or not, include those on the perfect crystal, and any on an element, but not those behind its hull of competing phases."]}}